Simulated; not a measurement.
{"material": "amorphous SiO₂/largely crystalline HfO₂ with an oxide layer of 75% Sr and 25% Nb", "family": "dipole layers between amorphous silica and largely crystalline hafnia", "design": {"dopant": "Nb", "codopant": "Sr", "share": 75}, "added_cations_1e14_per_cm2": {"Nb": 1.81, "Sr": 5.44}, "method": "Learned potentials made this structure. NEP89 quenched the two films, and PET-MAD relaxed them, and then, with every mass set to 25 u, melted the middle of the stack at 5000 K, held it at 3200 K for 4.5 ps, cooled it to 1400 K in 9 ps and then to 100 K, and relaxed it. r²SCAN at 500 eV (PAW, Γ point, dipole correction) then relaxed it for up to 12 steps, towards 0.12 eV/Å. Atoms tagged 0 stayed where the potentials put them, and those tagged 2 moved as one body. The undoped stacks' and crystalline oxides' values were calculated beforehand in the DFT code, with the same PAW files. A threshold shift is the vacuum step of a blank, which is the same stack with a layer of HfO₂, less this stack's.", "check_against_measurements": "This method missed its check: for six elements, differences between mean shifts were 0.32 V off, where 0.25 was allowed and predicting no change gives 0.44. That supports a large change's direction, and not its size. The other quantities are unchecked. No measured shift was compared for Nb. Measured with Sr alone, in other stacks: the most negative of five caps of unknown dose (Kirsch et al., Applied Physics Letters, 2008), whose shifts were 0.25 to 0.6 V in size (Sivasubramani et al., VLSI Symposium 2007).", "limits": "There is no silicon channel, gate metal or fixed charge, and the layer was put at the interface by hand. The potentials have no explicit long-range electrostatics. PET-MAD's energies favour large dipoles more than r²SCAN's do, so it probably exaggerates differences between layers. The slab's free faces can set its gap. The melt's height is fixed by an assumed volume for each oxide, which the added thickness mostly repeats.", "note": "This is one small glass. Its step scatters from glass to glass by 0.6 to 1.2 V, depending on the layer, so only the mean of many is a prediction. A state's shares are as the DFT code divides it among the atoms, and another division would give other shares.", "zero_of_the_shifts": "The blank only adds HfO₂ to HfO₂, which should shift nothing, yet its vacuum step lies 0.26 ± 0.05 V from that of the stack with no layer, for an unknown cause. So the zero of these shifts is unsure by about that much, and those from the blank were mostly more negative than the measured ones.", "threshold_shift_of_all_cells_V": {"mean": -0.974, "standard_error": 0.083, "cells": 128, "mean_from_the_stack_with_no_layer": -0.709}, "r2SCAN": {"vacuum_step_hafnia_less_silica_eV": 0.907, "slab_gap_eV": 2.906, "highest_filled_state_shares": {"Si": 0.0, "O": 0.96, "Hf": 0.04, "Sr": 0.0, "Nb": 0.0}, "lowest_empty_state_shares": {"Si": 0.01, "O": 0.29, "Hf": 0.01, "Sr": 0.0, "Nb": 0.68}, "threshold_shift_V": -2.739, "largest_force_left_eV_per_angstrom": 0.108, "dopants": {"Nb": {"effective_coordination_number": 4.45, "oxygen_bond_angstrom": 1.905, "share_of_its_oxygens_on_Si": 0.44, "share_of_its_oxygens_on_Hf": 0.33}, "Sr": {"effective_coordination_number": 5.36, "oxygen_bond_angstrom": 2.545, "share_of_its_oxygens_on_Si": 0.48, "share_of_its_oxygens_on_Hf": 0.52}}, "Si_O_Si_bridges": 43, "oxygens_on_one_Si": 10, "O_O_bonds": 0}, "structure_from_the_learned_potentials": {"cell_angstrom": [10.5, 10.5, 29.0], "elements": "Si O O O O Si O Si O O O O O O O O Si O O O O Si Si O Si Si Si Si O O O O O O O O O Si O O O Si Si O O O Si O Si Si Si Si O O Si O O O O O O O Si Si O O Si Si O Si O O Hf O O O Hf O O Hf O Hf Hf Hf O O O Hf Hf Hf O O O O O O O O O O O Hf O Hf Hf O O O Hf Hf O Hf O Hf O O O O O Hf Hf O O O O O Hf O O O O Hf Hf O Hf O O O O O O O Hf Hf O O O O Sr O O O Sr O O O Nb Sr Nb Sr Sr O Sr", "tags": "1111100110011010000000000111011101111111110010011001101101101011000000012121111111212112121212121221222211211111112122222122211122122111222212221111111111111111111", "positions_angstrom": [[1.411, 9.346, 11.233], [5.702, 3.324, 8.127], [7.822, 9.834, 12.441], [1.933, 7.797, 11.017], [4.059, 0.013, 10.243], [8.188, 0.898, 6.686], [1.486, 5.811, 5.037], [3.843, 0.387, 11.855], [0.785, 5.632, 12.119], [5.612, 6.841, 7.034], [10.018, 4.666, 8.296], [8.046, 3.183, 9.665], [9.113, 4.872, 13.172], [2.063, 1.444, 7.657], [8.82, 9.01, 10.143], [3.98, 1.221, 5.708], [5.26, 0.381, 6.279], [0.76, 6.857, 7.352], [5.217, 0.581, 7.88], [10.128, 4.132, 5.79], [8.543, 2.496, 7.013], [6.962, 6.324, 7.832], [1.515, 7.2, 5.946], [6.756, 0.891, 5.874], [4.861, 9.972, 8.988], [1.982, 6.166, 11.162], [9.378, 2.451, 10.293], [7.724, 1.0, 12.433], [9.312, 0.175, 5.712], [3.857, 2.054, 11.588], [5.527, 3.814, 10.59], [2.404, 4.732, 14.658], [3.102, 7.544, 6.16], [10.487, 9.241, 12.016], [6.453, 1.697, 11.688], [2.386, 10.226, 12.165], [6.268, 9.417, 9.591], [10.488, 4.278, 12.548], [1.377, 10.222, 9.838], [10.395, 1.761, 9.159], [6.722, 5.524, 9.21], [5.3, 2.815, 11.83], [1.259, 4.335, 5.75], [4.125, 8.691, 8.295], [1.739, 5.566, 9.598], [7.865, 5.227, 6.967], [2.407, 1.551, 6.027], [8.53, 7.397, 12.312], [8.626, 6.381, 13.593], [0.943, 5.465, 8.173], [9.067, 4.085, 7.045], [7.73, 9.148, 8.973], [7.724, 1.439, 13.943], [0.387, 9.993, 7.576], [8.938, 8.862, 11.739], [9.008, 7.966, 18.294], [1.448, 0.438, 5.331], [8.947, 1.342, 11.387], [3.029, 2.084, 14.497], [7.754, 7.709, 8.265], [10.29, 3.494, 11.142], [8.077, 10.421, 8.031], [6.577, 3.886, 9.312], [1.904, 3.119, 14.805], [0.643, 8.482, 5.394], [5.111, 9.277, 5.955], [0.287, 9.986, 5.953], [4.492, 8.036, 6.838], [2.027, 2.975, 5.293], [0.948, 0.635, 8.577], [1.867, 4.512, 7.254], [0.598, 3.294, 13.724], [8.448, 9.831, 22.424], [0.728, 2.622, 19.699], [4.567, 9.824, 23.911], [8.659, 2.85, 20.282], [9.944, 0.979, 19.794], [6.239, 7.962, 18.193], [9.044, 1.473, 18.109], [9.719, 8.226, 16.343], [3.447, 7.922, 18.267], [4.781, 8.135, 19.72], [0.613, 1.069, 23.522], [2.171, 6.36, 18.547], [7.333, 1.082, 22.141], [8.727, 6.293, 20.33], [8.795, 4.583, 18.367], [5.864, 1.077, 23.535], [7.524, 6.448, 18.679], [3.205, 6.315, 22.43], [3.518, 9.811, 20.362], [1.758, 9.817, 23.949], [5.889, 2.762, 19.636], [4.567, 6.318, 23.912], [5.955, 6.283, 20.02], [1.759, 6.314, 23.949], [0.951, 4.667, 18.298], [7.012, 6.33, 23.963], [1.762, 2.816, 23.948], [0.9, 7.164, 17.116], [4.617, 4.574, 21.947], [0.615, 8.067, 23.526], [4.613, 1.072, 21.95], [0.614, 4.567, 23.525], [2.212, 3.002, 18.39], [0.633, 9.903, 19.287], [4.57, 2.826, 23.904], [7.96, 6.395, 16.622], [7.522, 2.846, 18.396], [10.121, 8.293, 19.883], [6.3, 4.761, 17.909], [4.476, 1.05, 19.798], [7.872, 3.576, 15.99], [10.1, 4.576, 19.851], [9.86, 1.081, 21.938], [6.582, 1.442, 17.235], [9.864, 8.076, 21.942], [4.617, 8.066, 21.952], [9.817, 9.83, 23.896], [5.864, 4.577, 23.537], [8.45, 6.33, 22.43], [8.008, 9.4, 16.062], [7.335, 8.078, 22.145], [7.013, 2.828, 23.957], [7.01, 9.828, 23.954], [8.764, 9.841, 20.369], [4.827, 4.598, 19.77], [5.762, 10.117, 19.286], [2.086, 1.067, 22.134], [9.818, 6.325, 23.903], [3.387, 2.93, 20.251], [8.448, 2.831, 22.426], [3.203, 9.818, 22.432], [4.305, 6.935, 13.93], [6.516, 9.884, 17.346], [3.291, 1.302, 18.151], [9.862, 4.579, 21.941], [2.091, 8.066, 22.14], [7.335, 4.584, 22.146], [2.087, 4.566, 22.135], [0.741, 6.548, 19.948], [9.821, 2.827, 23.898], [5.866, 8.074, 23.539], [3.203, 2.818, 22.427], [9.664, 6.992, 14.673], [3.447, 6.287, 20.288], [4.862, 10.463, 12.981], [5.03, 4.722, 15.406], [6.029, 8.684, 14.106], [1.265, 2.913, 16.307], [5.238, 3.706, 13.148], [0.301, 9.764, 16.002], [2.527, 9.725, 16.954], [5.082, 9.843, 16.066], [3.463, 4.643, 18.239], [3.293, 5.474, 11.808], [6.808, 5.05, 15.957], [5.328, 1.714, 15.034], [4.009, 5.217, 13.759], [9.325, 1.134, 15.699], [3.58, 3.251, 9.093], [7.14, 6.138, 14.215], [10.252, 4.967, 16.248]]}, "structure_after_r2SCAN": {"cell_angstrom": [10.5, 10.5, 29.0], "elements": "Si O O O O Si O Si O O O O O O O O Si O O O O Si Si O Si Si Si Si O O O O O O O O O Si O O O Si Si O O O Si O Si Si Si Si O O Si O O O O O O O Si Si O O Si Si O Si O O Hf O O O Hf O O Hf O Hf Hf Hf O O O Hf Hf Hf O O O O O O O O O O O Hf O Hf Hf O O O Hf Hf O Hf O Hf O O O O O Hf Hf O O O O O Hf O O O O Hf Hf O Hf O O O O O O O Hf Hf O O O O Sr O O O Sr O O O Nb Sr Nb Sr Sr O Sr", "tags": "1111100110011010000000000111011101111111110010011001101101101011000000012121111111212112121212121221222211211111112122222122211122122111222212221111111111111111111", "positions_angstrom": [[1.428, 9.409, 11.237], [5.708, 3.362, 8.035], [7.848, 9.96, 12.417], [1.95, 7.883, 10.948], [4.054, 0.015, 10.231], [8.188, 0.898, 6.686], [1.486, 5.811, 5.037], [3.841, 0.46, 11.826], [0.848, 5.725, 12.038], [5.612, 6.841, 7.034], [10.018, 4.666, 8.296], [8.05, 3.223, 9.576], [9.15, 5.094, 13.115], [2.063, 1.444, 7.657], [8.863, 9.144, 10.084], [3.98, 1.221, 5.708], [5.26, 0.381, 6.279], [0.76, 6.857, 7.352], [5.217, 0.581, 7.88], [10.128, 4.132, 5.79], [8.543, 2.496, 7.013], [6.962, 6.324, 7.832], [1.515, 7.2, 5.946], [6.756, 0.891, 5.874], [4.861, 9.972, 8.988], [2.043, 6.261, 11.096], [9.384, 2.525, 10.241], [7.694, 1.123, 12.353], [9.312, 0.175, 5.712], [3.818, 2.114, 11.488], [5.491, 3.829, 10.481], [2.466, 4.926, 14.444], [3.102, 7.544, 6.16], [10.5, 9.339, 11.993], [6.431, 1.742, 11.52], [2.406, 10.277, 12.172], [6.265, 9.405, 9.581], [10.478, 4.43, 12.473], [1.404, 10.272, 9.838], [10.411, 1.802, 9.128], [6.721, 5.534, 9.201], [5.277, 2.854, 11.743], [1.259, 4.335, 5.75], [4.125, 8.691, 8.295], [1.773, 5.609, 9.557], [7.865, 5.227, 6.967], [2.407, 1.551, 6.027], [8.533, 7.492, 12.079], [8.599, 6.606, 13.444], [0.943, 5.465, 8.173], [9.067, 4.085, 7.045], [7.729, 9.155, 8.964], [7.655, 1.709, 13.805], [0.387, 9.993, 7.576], [8.951, 8.998, 11.681], [8.989, 8.572, 18.059], [1.448, 0.438, 5.331], [8.947, 1.425, 11.326], [2.916, 2.21, 14.528], [7.754, 7.709, 8.265], [10.242, 3.619, 11.082], [8.077, 10.421, 8.031], [6.57, 3.896, 9.245], [1.884, 3.368, 14.737], [0.643, 8.482, 5.394], [5.111, 9.277, 5.955], [0.287, 9.986, 5.953], [4.492, 8.036, 6.838], [2.027, 2.975, 5.293], [0.948, 0.635, 8.577], [1.867, 4.512, 7.254], [0.58, 3.46, 13.649], [8.435, 10.523, 22.238], [0.731, 3.28, 19.567], [4.555, 10.516, 23.724], [8.658, 3.53, 20.093], [9.987, 1.626, 19.629], [6.195, 8.591, 18.05], [9.082, 2.118, 17.95], [9.69, 8.74, 16.107], [3.384, 8.611, 18.067], [4.716, 8.797, 19.546], [0.601, 1.762, 23.335], [2.167, 7.017, 18.344], [7.32, 1.774, 21.954], [8.717, 6.998, 20.133], [8.79, 5.267, 18.187], [5.852, 1.769, 23.348], [7.487, 7.085, 18.496], [3.192, 7.007, 22.244], [3.501, 10.488, 20.166], [1.746, 10.509, 23.762], [5.89, 3.4, 19.492], [4.555, 7.011, 23.725], [5.951, 6.909, 19.842], [1.747, 7.007, 23.762], [0.966, 5.292, 18.149], [7.0, 7.023, 23.776], [1.75, 3.508, 23.761], [0.855, 7.686, 16.852], [4.605, 5.267, 21.76], [0.603, 8.76, 23.339], [4.601, 1.764, 21.763], [0.602, 5.26, 23.338], [2.233, 3.645, 18.284], [0.619, 10.541, 19.069], [4.558, 3.519, 23.717], [7.768, 7.013, 16.39], [7.549, 3.465, 18.286], [10.065, 8.95, 19.688], [6.281, 5.314, 17.764], [4.509, 1.703, 19.627], [8.007, 4.122, 15.89], [10.096, 5.26, 19.675], [9.848, 1.774, 21.751], [6.62, 2.036, 17.117], [9.852, 8.768, 21.755], [4.605, 8.759, 21.766], [9.805, 10.523, 23.709], [5.852, 5.269, 23.35], [8.438, 7.023, 22.244], [7.964, 9.92, 15.885], [7.323, 8.771, 21.958], [7.001, 3.521, 23.77], [6.998, 10.521, 23.767], [8.754, 10.52, 20.162], [4.82, 5.249, 19.607], [5.783, 10.749, 19.169], [2.074, 1.76, 21.947], [9.806, 7.018, 23.717], [3.384, 3.602, 20.073], [8.436, 3.524, 22.239], [3.191, 10.51, 22.245], [4.334, 7.16, 13.844], [6.558, 10.477, 17.25], [3.344, 1.976, 17.968], [9.85, 5.271, 21.754], [2.078, 8.758, 21.954], [7.322, 5.276, 21.959], [2.074, 5.259, 21.948], [0.725, 7.236, 19.72], [9.808, 3.519, 23.711], [5.854, 8.767, 23.352], [3.19, 3.511, 22.24], [9.575, 7.37, 14.484], [3.435, 6.973, 20.086], [4.893, 10.634, 12.94], [5.084, 4.903, 15.256], [6.041, 8.977, 14.23], [1.248, 3.387, 16.242], [5.213, 3.787, 13.022], [0.234, 10.291, 15.763], [2.463, 10.458, 16.761], [5.097, 10.384, 16.018], [3.47, 5.305, 18.054], [3.396, 5.632, 11.68], [6.808, 5.482, 15.855], [5.288, 2.133, 15.005], [4.101, 5.434, 13.64], [9.275, 1.686, 15.571], [3.58, 3.274, 9.04], [7.097, 6.369, 14.006], [10.301, 5.466, 16.106]]}, "run_times": ["melt and quench of 2 cells with the learned potential PET-MAD, 64 runs (163 atoms): 3,030 to 8,620 s each on 4 vCPUs (AMD EPYC, Intel Xeon).", "r²SCAN relaxation, 128 runs (163 atoms): 146 to 1,236 s each on 16 vCPUs (AMD EPYC, Intel Xeon).", "HSE06 single point, 4 runs (163 atoms): 432 to 804 s each on 16 vCPUs (AMD EPYC)."]}